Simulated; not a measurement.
{"formula": "Mg2GaSbO6", "space_group": "R3", "property": "phonon spectrum", "method": {"name": "harmonic phonons by finite displacements in r²SCAN", "program": "The DFT code for the forces and phonopy 4.13 for the interpolation, with our own scripts for the force constants and sums", "known_error": "In our tests of r²SCAN on insulators without moments, the highest optical frequency at Γ, without any longitudinal shift, was typically 1.3% from the measured one (91 crystals) and the entropy at 298 K 1.2% (62), with nine in ten within about 6 and 4%, but one soft polar mode was 30% too low."}, "notes": ["The force constants are from frozen waves at 4 distinct wavevectors, on a superlattice that is at least 10 Å across.", "The LO–TO splitting is from Born charges and ε∞ found by perturbation theory with r²SCAN.", "The optical frequencies at Γ are without the shift of the longitudinal modes.", "The sums over the modes are given whether or not the crystal survives to each temperature, and leave out anharmonicity and thermal expansion.", "An instability between the calculated wavevectors could be missed, as could a weak one to a uniform strain.", "The Debye temperature is that of a Debye spectrum with the same mean frequency, and can lie far from the usual one, which rests on the sound waves.", "The dispersion's lines are in the reciprocal axes of the conventional cell, and run from Γ up to the wave that doubles the primitive cell. A point with * is interpolated, which is least sure for the lowest branches, and can make a real mode imaginary. At ζ = 0 the longitudinal modes have their shift for that direction.", "Wavevectors q are in the reciprocal axes of the conventional cell.", "The values leave out spin–orbit coupling.", "The remaining notes are on the crystal's structure and ground state.", "The gap in r²SCAN is typically 20 to 30% too narrow, by our tests."], "values": {"has_imaginary_modes": false, "highest_frequency_cm-1": 753, "optical_frequencies_at_gamma_cm-1": [200, 235, 235, 263, 294, 294, 306, 306, 313, 333, 333, 382, 382, 396, 438, 443, 443, 463, 501, 501, 535, 553, 553, 613, 670, 670, 718], "highest_longitudinal_frequency_at_gamma_cm-1": 753, "frequencies_at_zone_boundary_cm-1": {"q = (0, 0, 3/2)": [126, 126, 168, 168, 183, 196, 273, 305, 305, 326, 328, 328, 361, 361, 386, 386, 413, 436, 447, 447, 483, 483, 529, 547, 605, 605, 636, 636, 713, 744], "q = (1/2, 0, 1/2)": [132, 139, 150, 167, 192, 198, 269, 285, 299, 303, 335, 339, 342, 347, 361, 382, 406, 425, 440, 460, 493, 507, 517, 557, 586, 597, 619, 656, 725, 736], "q = (0, 1/2, 1)": [133, 144, 168, 173, 182, 223, 252, 276, 290, 295, 311, 324, 352, 362, 381, 384, 417, 430, 445, 475, 486, 511, 522, 547, 582, 622, 637, 660, 712, 719]}, "dispersion_cm-1": {"(ζ, 0, 0)": {"ζ = 0": [0, 0, 0, 200, 235, 244, 263, 294, 296, 306, 313, 313, 333, 340, 382, 394, 396, 438, 443, 463, 469, 501, 535, 549, 553, 613, 627, 670, 718, 753], "ζ = 3/4*": [114, 125, 170, 184, 189, 201, 267, 288, 297, 308, 324, 338, 348, 366, 373, 383, 407, 424, 450, 473, 485, 502, 521, 551, 586, 597, 635, 654, 717, 735], "ζ = 3/2": [133, 144, 168, 173, 182, 223, 252, 276, 290, 295, 311, 324, 352, 362, 381, 384, 417, 430, 445, 475, 486, 511, 522, 547, 582, 622, 637, 660, 712, 719]}, "(ζ, ζ, 0)": {"ζ = 0": [0, 0, 0, 200, 235, 244, 263, 294, 296, 306, 313, 313, 333, 340, 382, 394, 396, 438, 443, 463, 469, 501, 535, 549, 553, 613, 627, 670, 718, 753], "ζ = 1/3*": [140, 148, 156, 167, 184, 196, 258, 279, 292, 309, 318, 340, 351, 362, 374, 388, 404, 422, 437, 466, 495, 507, 514, 554, 592, 609, 623, 660, 720, 726], "ζ = 1/2": [133, 144, 168, 173, 182, 223, 252, 276, 290, 295, 311, 324, 352, 362, 381, 384, 417, 430, 445, 475, 486, 511, 522, 547, 582, 622, 637, 660, 712, 719]}, "(0, 0, ζ)": {"ζ = 0": [0, 0, 0, 209, 235, 235, 279, 294, 294, 306, 306, 333, 333, 382, 382, 389, 407, 438, 443, 443, 501, 501, 517, 542, 553, 553, 670, 670, 717, 741], "ζ = 3/4*": [77, 79, 133, 200, 201, 209, 268, 296, 300, 319, 324, 343, 346, 361, 384, 388, 408, 442, 443, 447, 494, 496, 523, 544, 569, 574, 659, 660, 715, 742], "ζ = 3/2": [126, 126, 168, 168, 183, 196, 273, 305, 305, 326, 328, 328, 361, 361, 386, 386, 413, 436, 447, 447, 483, 483, 529, 547, 605, 605, 636, 636, 713, 744]}}, "density_of_states": {"bin_width_cm-1": 40, "percent_of_modes": [0, 1, 2, 6, 9, 3, 4, 11, 9, 9, 7, 6, 8, 5, 4, 5, 4, 2, 4]}, "mean_frequency_cm-1": 399, "mean_frequency_by_element_cm-1": {"Mg": 342, "Ga": 222, "Sb": 246, "O": 473}, "debye_temperature_of_the_mean_frequency_K": 766, "widest_gap_cm-1": 42, "branch_groups": [{"branches": 6, "range_cm-1": [0, 244], "kinetic_energy_percent": {"Ga": 37, "Sb": 34, "O": 16, "Mg": 13}}, {"branches": 22, "range_cm-1": [252, 670], "kinetic_energy_percent": {"O": 69, "Mg": 23}}, {"branches": 2, "range_cm-1": [712, 753], "kinetic_energy_percent": {"O": 92}}], "zero_point_energy_meV_per_atom": 74.2, "vibrational_free_energy_meV_per_atom": {"50 K": 74, "100 K": 73, "200 K": 68, "298 K": 55, "600 K": -17, "1000 K": -168}, "vibrational_entropy_J_per_K_mol_atoms": {"50 K": 0.4, "100 K": 2.5, "200 K": 8.9, "298 K": 15.3, "600 K": 29.9, "1000 K": 42.0}, "isochoric_heat_capacity_J_per_K_mol_atoms": {"50 K": 1.3, "100 K": 5.4, "200 K": 13.6, "298 K": 18.2, "600 K": 22.9, "1000 K": 24.2}, "isochoric_specific_heat_at_298_K_J_per_g_K": 0.541, "mean_on_site_force_constant_N_per_m": {"Mg": 185, "Ga": 248, "Sb": 602, "O": 234}, "rms_displacement_along_one_axis_at_298_K_Å": {"Mg": 0.069, "Ga": 0.061, "Sb": 0.05, "O": 0.068}, "rms_displacement_along_one_axis_at_0_K_Å": {"Mg": 0.048, "Ga": 0.036, "Sb": 0.028, "O": 0.051}, "rms_displacement_by_axis_at_298_K_Å": {"Mg": {"c": 0.073, "perpendicular to c": 0.067}, "Ga": {"c": 0.064, "perpendicular to c": 0.06}, "Sb": {"c": 0.051, "perpendicular to c": 0.05}, "O": {"c": 0.071, "perpendicular to c": 0.066}}}, "structure": {"cell": {"a": 5.124, "c": 13.675}, "sites": [["Mg", "3a", 0, 0, 0], ["Mg", "3a", 0, 0, 0.497], ["Ga", "3a", 0, 0, 0.2114], ["Sb", "3a", 0, 0, 0.7055], ["O", "9b", 0.0425, 0.6858, 0.2749], ["O", "9b", 0.0426, 0.3545, 0.7745]], "relaxed_in": "r²SCAN", "starting_structure": "a calculated one, made by putting other elements into a structure from the Materials Project or the Crystallography Open Database and relaxing it with the learned potential PET-OMat"}, "ground_state": {"method": "r²SCAN", "program": "dft", "energy_above_hull_meV_per_atom": 28, "magnetic_order": "none"}, "notes_on_the_results": {"notes": ["The zone's boundary is listed only where a wave doubles the cell. The softest mode there has 52% of its kinetic energy on Sb, 25% on O, 12% on Mg and 10% on Ga, and moves the atoms mostly perpendicular to c."]}, "run_times": {"this_property": ["r²SCAN single point, 21 runs (10 atoms, 200 k-points): 14 to 23 s each on 4 vCPUs (AMD EPYC), summing to 6.8 min.", "r²SCAN single point, 72 runs (20 atoms, 100 k-points): 7 to 15 s each on 16 vCPUs (AMD EPYC), summing to 13 min.", "r²SCAN DFPT permittivity and Born charges with their ground state (10 atoms, 98 k-points, further k-points of its own for the field's response): 12 s on 4 vCPUs (AMD EPYC).", "phonopy, phonon spectrum and thermal properties from given force constants (10 atoms): 4 s on 4 vCPUs (Intel Xeon).", "phonopy, phonon density of states from given force constants (10 atoms): 3 s on 4 vCPUs (Intel Xeon).", "phonopy, phonon dispersion from given force constants (10 atoms): 1 s on 4 vCPUs (Intel Xeon).", "Together these used 3.9 vCPU-hours."]}}